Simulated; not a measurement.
{"formula": "CeInSe2", "space_group": "R-3m", "property": "band gap", "method": {"name": "HSE06, without phonons or spin–orbit coupling", "program": "dft", "known_error": "We have no test on such magnets, and in our tests on 44 magnetic insulators of 3d metals HSE06 missed the measured gap by 0.7 eV on average."}, "notes": ["Whether the gap is direct is judged in the zone of the magnetic cell, which is 4 times as large as the crystal's primitive cell and folds its bands.", "HSE06 with spin–orbit coupling isn't set up here for magnets.", "Spin–orbit coupling, which is left out, splits a partly filled f shell, and may change this gap markedly.", "The remaining notes are on the crystal's structure and ground state.", "r²SCAN leaves the 4f electron of trivalent Ce at the Fermi level, which can make an insulator a metal. A partly filled 4f shell has several states in r²SCAN, and a calculation can end in one that is up to 0.1 eV per atom above the lowest.", "r²SCAN+rVV10 can choose the wrong magnetic order, or give one to a crystal that really has none."], "caution": "The crystal's structure or ground state is in some doubt; see the notes after the results.", "values": {"band_gap_eV": 1.47, "gap_type": "indirect", "least_direct_gap_eV": 1.66, "band_gap_with_spin_orbit_eV": null}, "structure": {"cell": {"a": 4.303, "c": 22.853}, "sites": [["Ce", "3a", 0, 0, 0], ["In", "3b", 0, 0, 0.5], ["Se", "6c", 0, 0, 0.2612]], "relaxed_in": "r²SCAN+rVV10", "starting_structure": "a calculated one from the Open Quantum Materials Database"}, "ground_state": {"method": "r²SCAN+rVV10", "program": "dft", "energy_above_hull_meV_per_atom": 81, "band_gap_eV": 0.92, "magnetic_order": "antiferromagnetic", "kind_of_order_is_decided_in_this_method": false}, "notes_on_the_results": {"notes": ["The remaining notes are on the crystal's structure and ground state.", "The magnetic order is undecided, since the lowest states are too close to rank with confidence.", "The gap depends on the order: in r²SCAN+rVV10 and on the same k-points, another state, with a net moment of 1.0 μB per formula unit, has a gap that is 0.05 eV narrower."]}, "run_times": {"this_property": ["HSE06 single point with band energies (16 atoms, 24 k-points, bands at 4 k-points, spin-polarised): 27 min on 16 vCPUs (Intel Xeon)."]}}